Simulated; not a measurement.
{"formula": "V6WRe", "space_group": "P4/mmm", "property": "orbital make-up of the electronic states", "method": {"name": "r²SCAN, with Löwdin's projections of the states", "program": "our DFT code", "known_error": "In our tests on 61 crystals, our DFT code and VASP agreed within 0.05 eV on a centre and 1 point on a share nine times in ten, but another choice of orbitals often changes a share by 10 to 60% of itself, and typically moves a centre by 0.1 eV, or by 0.3 for an early metal's d and 0.7 for a metal's p."}, "notes": ["Our DFT code projects the states on free atoms' orbitals, made orthogonal by Löwdin's method, and our own script averages over energy, so counts and shares are approximate.", "A shell's centre is the mean energy of the middle 80% of its filled states, over all its element's atoms, and its marks are the means around their 10% and 90% points. Its count includes its share of the bonds, so a formally empty shell has one too.", "Energies are from the Fermi level, and states are counted down to −12 eV, or −17 for V 3d and W 5d. A shell may have gaps between its marks, so its centre is a mean and needn't be a level. Weight in a distant band can pull a mark far out, and the centre too.", "Densities of states are of both spins, and are converged to about 5%, except beside narrow peaks and in dips. Those at the Fermi level are averaged over about 0.1 eV, so beside a steep edge they take in its tail.", "The rest of the states lies in shells that aren't named, such as most elements' outer s, or in no orbital, as between the atoms. Most metals' empty p shells aren't projected on, so their neighbours' counts and shares take in part of that weight.", "These states are calculated without spin–orbit coupling, which would split Re 5d and W 5d."], "caution": "The crystal's structure or ground state is in some doubt; see the notes after the results.", "structure": {"cell": {"a": 4.262, "c": 6.027}, "sites": [["V", "1a", 0, 0, 0], ["V", "1d", 0.5, 0.5, 0.5], ["V", "4i", 0, 0.5, 0.2472], ["W", "1b", 0, 0, 0.5], ["Re", "1c", 0.5, 0.5, 0]], "relaxed_in": "r²SCAN", "starting_structure": "a calculated one from the Open Quantum Materials Database"}, "values": {"filled_shells": {"V 3d": {"electrons_per_atom": 4.0, "centre_eV": -1.5, "lower_mark_eV": -3.5, "upper_mark_eV": -0.3}, "W 5d": {"electrons_per_atom": 5.1, "centre_eV": -2.19, "lower_mark_eV": -3.7, "upper_mark_eV": -0.7}, "Re 5d": {"electrons_per_atom": 6.1, "centre_eV": -2.62, "lower_mark_eV": -3.9, "upper_mark_eV": -1.1}}, "states_at_the_fermi_level_per_eV_per_atom": 1.12, "mean_states_per_eV_per_atom_in_ranges_from_the_fermi_level": {"−1.5 to 0 eV": 1.41, "−0.3 to 0 eV": 1.43, "0 to 0.3 eV": 0.87, "0 to 1.5 eV": 0.6}, "shares_at_the_fermi_level_percent": {"V 3d": 76, "W 5d": 6, "Re 5d": 4, "the rest": 13}, "states_at_the_fermi_level_per_eV_per_atom_of_its_element": {"V 3d": 1.14, "W 5d": 0.52, "Re 5d": 0.38}}, "ground_state": {"method": "r²SCAN", "program": "our DFT code", "energy_above_hull_meV_per_atom": 9, "magnetic_order": "antiferromagnetic"}, "notes_on_the_results": {"notes": ["Within 1.5 eV of the Fermi level the density of states, per eV and atom and averaged over about 0.1 eV, is highest (1.90) at −0.35 eV. It stays above half of that from −1.28 to +0.13 eV. Within 1.5 eV of the Fermi level it is lowest (0.38) at +0.70 eV.", "The remaining notes are on the crystal's structure and ground state.", "Only some starts reach its moments, and DFT often gives such a metal moments that the real one lacks, so this one's may not be real."]}, "run_times": {"this_property": ["Our DFT code, r²SCAN single point with density of states (16 atoms, 192 k-points, 1,536-point k-mesh for the density of states, spin-polarised): 69 s on 16 vCPUs (Intel Xeon)."]}}